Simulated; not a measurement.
{"formula": "Na2FeSe2", "space_group": "Ibam", "property": "magnetic ordering temperature, exchange couplings and magnons", "method": {"name": "r²SCAN fit to collinear orders' energies, with a classical Monte Carlo", "program": "The DFT code and UppASD 6.0.2", "known_error": "On insulators in our tests, it came within a quarter of the measured ordering temperature for 8 of 17, and was mostly too high."}, "notes": ["These values belong to the calculated collinear order, which may well not be the real one, and another order would have others.", "The couplings are from the energies of collinear orders, with the relaxed crystal held. 14 runs were made, in cells of up to 20 atoms. The k-meshes have 24 to 48 points.", "The Curie–Weiss temperature is much rougher than an ordering temperature, and can have the wrong sign where couplings compete.", "A coupling's neighbours are the number of such pairs that an atom of its first site has, on average.", "With the same couplings, quantum spins S would have mean-field and Curie–Weiss temperatures (S + 1)/S times as large as these classical ones.", "For Cr, Mn, Fe and Ni, r²SCAN's couplings are about 1.2 to 2.2 times too strong (judging by Alaei et al., arXiv:2504.15764). Classical spins order too low, which partly hides that in the temperature.", "The remaining notes are on the crystal's structure and ground state.", "r²SCAN can choose the wrong magnetic order, or give one to a crystal that really has none.", "r²SCAN puts the magnetic metals Cr, Fe and Co too low in energy beside many of their compounds, so this crystal's energy above the hull may be too high."], "caution": "Some of these results are doubtful; see the notes after them.", "structure": {"cell": {"a": 6.644, "b": 11.995, "c": 5.776}, "sites": [["Na", "8j", 0.1614, 0.3572, 0], ["Fe", "4a", 0, 0, 0.25], ["Se", "8j", 0.2168, 0.1143, 0]], "relaxed_in": "r²SCAN", "starting_structure": "a calculated one from the Open Quantum Materials Database"}, "values": {"neel_temperature_K": null, "mean_field_temperature_K": null, "curie_weiss_temperature_K": 1400, "model_keeps_the_order": null, "magnon_bandwidth_meV": null, "mean_spins_with_what_they_induce_μB": {"Fe": 4.0}, "chief_couplings": [{"pair": "Fe–Fe", "distance_Å": 2.89, "neighbours": 2, "spins": "parallel", "J_meV": 142.8}, {"pair": "Fe–Fe", "distance_Å": 5.78, "neighbours": 2, "spins": "parallel", "J_meV": 43.2}, {"pair": "Fe–Fe", "distance_Å": 7.44, "neighbours": 8, "spins": "half opposed", "J_meV": -1.2}]}, "ground_state": {"method": "r²SCAN", "program": "dft", "energy_above_hull_meV_per_atom": 1, "magnetic_order": "antiferromagnetic"}, "notes_on_the_results": {"notes": ["They are fitted to E = −Σ J e·e over pairs of unit vectors, so a positive J favours parallel spins. There are 6 couplings, out to 7.4 Å, which take in those of longer bonds. Of the couplings, 3 are too small to tell from none, and taken as none. The fit misses the energies by 3.3 meV per spin, where those energies span 290 meV per spin. So large a misfit could hide weak couplings that matter, so the results are rough.", "All of one atom's couplings add up to: Fe +372 meV. In such a sum each counts as positive where it favours this order. In the model, parallel spins lie 4.9 meV per spin above this order, with the structure held.", "Cooled in UppASD, the model ends in another collinear order, 4.9 meV per spin below this order. That gain is 2.6% of the cooled state's energy. In that state the Fe–Fe pairs at 7.44 Å that are parallel in this order have a mean cosine of −1.00. The gain is under twice what the fit misses its own energies by, so it doesn't show which state is really lower.", "In a classical Monte Carlo (UppASD) the cooled state orders at 385 K, against 1480 K in mean field. Since that state isn't the collinear order that was calculated, neither of its temperatures is given as a value. Its couplings of over a twentieth of the strongest join the spins only into chains. The Monte Carlo's figure then rests on what little holds the order together, and on the shape of the sample that was simulated, so it isn't given as a value. Whether and where the real crystal orders would also depend on quantum fluctuations and on the anisotropy, which is left out.", "The remaining notes are on the crystal's structure and ground state.", "Without a U, the gap in r²SCAN of a compound with moments on an open d shell can be several times too narrow."]}, "run_times": {"this_property": ["r²SCAN single point, 12 runs (spin-polarised): from 18 s (10 atoms, 48 k-points) to 2.2 min (20 atoms, 24 k-points) on 4 vCPUs (Intel Xeon), summing to 8.9 min.", "r²SCAN single point, 2 runs (20 atoms, spin-polarised): 16 s (3×3×3 k-mesh) and 20 s (24 k-points) on 16 vCPUs (Intel Xeon).", "UppASD, classical Heisenberg Monte Carlo temperature scan with the model's ground state (4 spins and 24 couplings per cell, supercells of some thousands of spins): 20 s on 16 vCPUs (Intel Xeon).", "Together these used 50 vCPU-minutes."]}}